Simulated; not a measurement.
{"material": "amorphous SiO₂/largely crystalline HfO₂ with an oxide layer of 50% Be and 50% Mg, at 10.9×10¹⁴ cations/cm²", "family": "thinner and thicker dipole layers between amorphous silica and largely crystalline hafnia", "design": {"dopant": "Be", "codopant": "Mg", "share": 50, "cations": 12}, "added_cations_1e14_per_cm2": {"Be": 5.44, "Mg": 5.44}, "method": "Learned potentials made this structure. NEP89 quenched the two films, and PET-MAD relaxed them, and then, with every mass set to 25 u, melted the middle of the stack at 5000 K, held it at 3200 K for 4.5 ps, cooled it to 1400 K in 9 ps and then to 100 K, and relaxed it. r²SCAN at 500 eV (PAW, Γ point, dipole correction) then relaxed it for up to 12 steps, towards 0.12 eV/Å. Atoms tagged 0 stayed where the potentials put them, and those tagged 2 moved as one body. The undoped stacks' and crystalline oxides' values were calculated beforehand in the DFT code, with the same PAW files. A threshold shift is the vacuum step of a blank, which is the same stack with a layer of HfO₂, less this stack's. The blank's layer has as many cations as this one. What HSE06 adds to the blank is taken from a blank with eight. No cell was tested for whether bonds still join the silica to the hafnia.", "check_against_measurements": "At this dose the method failed its check. With La, Al and Y, mean shifts from the blank were 0.37 V off, where predicting no shift gives 0.29, though the three came out in the measured order. From the stack with no layer, which wasn't the check's zero, they were 0.20 V off. The measured values were interpolated or scaled from other doses, and the other elements and quantities are unchecked at this one. No measured shift was compared for Be. Measured with Mg alone, in other stacks: −0.2 V (Ritzenthaler et al., ICICDT 2015) and −0.5 V (Sato et al., VLSI Symposium 2008), both at unknown doses.", "limits": "There is no silicon channel, gate metal or fixed charge, and the layer was put at the interface by hand. The potentials have no explicit long-range electrostatics. PET-MAD's energies favour large dipoles more than r²SCAN's do, so it probably exaggerates differences between layers. The slab's free faces can set its gap. The melt's height is fixed by an assumed volume for each oxide, which the added thickness mostly repeats.", "note": "This is one small glass. Its step scatters from glass to glass by 0.6 to 1.2 V, depending on the layer, so only the mean of many is a prediction. A state's shares are as the DFT code divides it among the atoms, and another division would give other shares.", "zero_of_the_shifts": "The blank only adds HfO₂ to HfO₂, which should shift nothing, yet its vacuum step lies 0.41 ± 0.05 V from that of the stack with no layer, for an unknown cause. So the zero of these shifts is unsure by about that much, and those from the blank were mostly more negative than the measured ones. This layer's mean shift is negative from the blank and positive from the stack with no layer, so the calculation doesn't show which way it moves a threshold.", "threshold_shift_of_all_cells_V": {"mean": -0.399, "standard_error": 0.084, "cells": 128, "mean_from_the_stack_with_no_layer": 0.011}, "r2SCAN": {"vacuum_step_hafnia_less_silica_eV": -1.588, "slab_gap_eV": 3.625, "highest_filled_state_shares": {"O": 0.94, "Si": 0.04, "Hf": 0.0, "Mg": 0.02, "Be": 0.0}, "lowest_empty_state_shares": {"O": 0.38, "Si": 0.0, "Hf": 0.61, "Mg": 0.0, "Be": 0.0}, "threshold_shift_V": -1.203, "largest_force_left_eV_per_angstrom": 0.306, "dopants": {"Be": {"effective_coordination_number": 3.52, "oxygen_bond_angstrom": 1.598, "share_of_its_oxygens_on_Si": 0.45, "share_of_its_oxygens_on_Hf": 0.59}, "Mg": {"effective_coordination_number": 4.03, "oxygen_bond_angstrom": 2.023, "share_of_its_oxygens_on_Si": 0.52, "share_of_its_oxygens_on_Hf": 0.52}}, "Si_O_Si_bridges": 40, "oxygens_on_one_Si": 15, "O_O_bonds": 0}, "structure_from_the_learned_potentials": {"cell_angstrom": [10.5, 10.5, 29.0], "elements": "O O O O O O Si O O O O Si O Si O O O O O O Si Si O O O Si O O Si Si O O Si O O O Si Si O O O Si O Si O Si O O O O O Si Si Si O O Si Si O Si O Si O Si O O O Si O O O Si O Hf Hf O O Hf O Hf Hf O O Hf O O Hf O O O O O Hf Hf Hf O O O O O O Hf O Hf O O O Hf O Hf O Hf Hf Hf O O Hf O O O O O O Hf O O O O O O O O Hf O O O Hf Hf O O Hf Hf O O Mg Be O Mg O O O Be O Be O Be O Mg O O Mg Be O O Mg O Be Mg", "tags": "011100101001001010101011100101000010110010110100011001110010010011011101122211221122222221111111222122221222111221111121211112221121122121222111111111111111111111111111", "positions_angstrom": [[5.513, 0.102, 5.809], [9.523, 0.895, 10.16], [0.399, 6.378, 15.59], [6.33, 6.999, 10.566], [1.048, 9.253, 6.572], [4.401, 6.578, 8.697], [4.239, 4.087, 9.727], [0.268, 1.223, 5.767], [0.075, 0.482, 12.426], [9.171, 1.807, 7.754], [7.974, 6.078, 5.639], [6.521, 0.835, 11.818], [6.774, 4.021, 6.618], [9.333, 6.546, 8.381], [9.95, 2.014, 14.734], [2.059, 8.61, 8.886], [0.372, 5.812, 13.046], [5.366, 3.629, 8.699], [9.42, 6.407, 9.956], [2.837, 3.448, 9.259], [5.187, 7.659, 9.665], [8.251, 4.642, 6.418], [4.399, 4.818, 11.061], [8.076, 7.074, 12.582], [5.069, 4.036, 13.477], [6.03, 10.327, 8.823], [4.247, 4.987, 6.655], [6.283, 0.181, 10.357], [10.263, 1.562, 8.906], [2.441, 8.521, 10.461], [8.074, 7.434, 7.826], [4.642, 2.486, 6.4], [9.298, 1.867, 6.134], [9.106, 3.44, 5.696], [1.99, 2.045, 11.412], [2.879, 0.58, 6.308], [5.851, 10.081, 14.46], [1.755, 5.948, 12.124], [4.71, 0.629, 8.282], [7.489, 8.835, 5.712], [5.627, 0.1, 12.945], [4.408, 0.924, 6.692], [1.683, 7.322, 11.254], [1.731, 0.615, 12.162], [7.22, 0.104, 7.769], [6.481, 3.569, 12.914], [5.75, 8.758, 8.586], [9.016, 5.047, 7.807], [2.831, 7.26, 6.752], [2.126, 0.418, 13.698], [2.132, 9.949, 11.138], [1.318, 0.357, 6.688], [1.547, 7.996, 7.478], [1.63, 3.268, 10.392], [3.013, 5.904, 13.095], [1.529, 4.683, 11.129], [7.268, 7.373, 6.393], [4.265, 6.544, 7.075], [7.13, 9.13, 14.752], [5.257, 3.793, 7.087], [1.049, 0.831, 8.225], [6.676, 6.46, 12.087], [5.643, 7.14, 6.433], [7.098, 10.354, 6.157], [6.23, 2.411, 11.732], [4.043, 8.305, 10.604], [0.276, 7.023, 7.761], [9.362, 1.358, 11.714], [5.382, 6.605, 13.008], [0.331, 2.967, 9.51], [8.124, 0.929, 5.495], [0.394, 5.056, 14.588], [3.284, 8.639, 17.721], [0.413, 1.915, 23.074], [0.414, 7.17, 23.072], [5.666, 3.068, 23.496], [8.135, 6.749, 15.988], [2.971, 9.693, 16.052], [9.167, 8.32, 23.497], [9.164, 9.755, 21.968], [0.552, 2.78, 19.22], [0.279, 0.719, 18.878], [2.158, 8.318, 23.498], [7.413, 7.171, 23.077], [7.413, 0.666, 21.488], [3.913, 0.666, 21.485], [2.164, 4.504, 21.975], [5.664, 8.319, 23.505], [9.164, 5.877, 23.446], [8.156, 6.984, 18.542], [2.662, 2.15, 19.244], [1.345, 0.426, 16.1], [3.999, 0.573, 19.188], [0.077, 0.112, 14.586], [7.289, 3.21, 19.229], [2.322, 8.061, 15.073], [7.417, 3.392, 21.681], [3.914, 5.917, 21.49], [0.417, 5.909, 21.493], [9.185, 3.504, 19.87], [0.415, 3.383, 21.683], [3.913, 7.168, 23.077], [5.661, 0.628, 23.442], [2.162, 9.753, 21.967], [5.438, 9.616, 19.843], [0.413, 8.633, 21.674], [2.166, 5.876, 23.447], [5.665, 4.508, 21.971], [5.707, 7.247, 18.695], [3.879, 3.822, 19.108], [7.37, 9.6, 17.667], [5.663, 9.756, 21.973], [9.167, 4.506, 21.974], [7.164, 8.54, 19.316], [10.465, 8.671, 17.647], [9.08, 9.453, 19.804], [9.785, 6.824, 17.302], [3.963, 0.619, 17.196], [2.162, 3.065, 23.503], [6.255, 0.694, 15.6], [3.914, 3.391, 21.686], [4.99, 6.134, 16.049], [1.937, 4.462, 19.875], [3.711, 7.509, 19.205], [1.71, 7.328, 19.679], [9.162, 0.625, 23.441], [3.914, 8.639, 21.688], [0.413, 0.659, 21.489], [5.705, 4.422, 19.854], [0.042, 5.651, 18.586], [7.412, 5.918, 21.493], [5.43, 2.058, 18.971], [9.105, 0.22, 17.894], [9.164, 3.067, 23.5], [5.662, 5.877, 23.445], [2.428, 9.838, 19.887], [7.414, 1.922, 23.07], [0.647, 9.094, 19.445], [7.413, 8.64, 21.686], [2.162, 0.623, 23.439], [3.912, 1.918, 23.071], [6.675, 6.169, 17.168], [0.132, 3.022, 17.369], [3.584, 5.737, 18.275], [8.45, 7.801, 14.302], [4.408, 5.21, 12.706], [7.165, 4.849, 12.016], [9.188, 5.596, 11.658], [9.006, 10.474, 15.969], [8.055, 1.877, 17.868], [4.54, 9.23, 14.854], [9.083, 3.052, 13.793], [9.451, 2.888, 12.176], [0.878, 7.717, 14.89], [7.498, 2.996, 14.024], [1.014, 5.875, 19.749], [9.422, 4.417, 14.703], [1.179, 2.489, 15.806], [4.24, 3.663, 17.127], [7.342, 4.309, 17.509], [5.301, 1.984, 16.763], [4.081, 5.188, 16.853], [8.06, 0.572, 12.257], [1.607, 4.095, 14.879], [4.085, 7.17, 14.441], [10.25, 8.622, 14.397], [7.458, 10.083, 16.014], [8.829, 3.169, 16.269]]}, "structure_after_r2SCAN": {"cell_angstrom": [10.5, 10.5, 29.0], "elements": "O O O O O O Si O O O O Si O Si O O O O O O Si Si O O O Si O O Si Si O O Si O O O Si Si O O O Si O Si O Si O O O O O Si Si Si O O Si Si O Si O Si O Si O O O Si O O O Si O Hf Hf O O Hf O Hf Hf O O Hf O O Hf O O O O O Hf Hf Hf O O O O O O Hf O Hf O O O Hf O Hf O Hf Hf Hf O O Hf O O O O O O Hf O O O O O O O O Hf O O O Hf Hf O O Hf Hf O O Mg Be O Mg O O O Be O Be O Be O Mg O O Mg Be O O Mg O Be Mg", "tags": "011100101001001010101011100101000010110010110100011001110010010011011101122211221122222221111111222122221222111221111121211112221121122121222111111111111111111111111111", "positions_angstrom": [[5.513, 0.102, 5.809], [9.484, 0.89, 10.135], [-0.091, 6.66, 15.502], [6.284, 6.965, 10.502], [1.048, 9.253, 6.572], [4.401, 6.578, 8.697], [4.236, 4.091, 9.722], [0.268, 1.223, 5.767], [0.037, 0.6, 12.398], [9.171, 1.807, 7.754], [7.974, 6.078, 5.639], [6.492, 0.891, 11.748], [6.774, 4.021, 6.618], [9.333, 6.546, 8.381], [9.886, 2.255, 14.38], [2.059, 8.61, 8.886], [0.322, 5.969, 12.995], [5.366, 3.629, 8.699], [9.42, 6.423, 9.955], [2.837, 3.448, 9.259], [5.153, 7.679, 9.646], [8.251, 4.642, 6.418], [4.357, 4.818, 11.06], [7.962, 7.107, 12.493], [4.957, 4.062, 13.498], [6.03, 10.327, 8.823], [4.247, 4.987, 6.655], [6.422, 0.275, 10.278], [10.263, 1.562, 8.906], [2.434, 8.572, 10.454], [8.074, 7.434, 7.826], [4.642, 2.486, 6.4], [9.298, 1.867, 6.134], [9.106, 3.44, 5.696], [1.991, 2.078, 11.42], [2.879, 0.58, 6.308], [5.496, 10.114, 14.154], [1.688, 5.981, 12.071], [4.71, 0.629, 8.282], [7.489, 8.835, 5.712], [5.427, 0.052, 12.611], [4.408, 0.924, 6.692], [1.703, 7.336, 11.196], [1.697, 0.66, 12.188], [7.22, 0.104, 7.769], [6.354, 3.614, 12.898], [5.75, 8.758, 8.586], [9.016, 5.047, 7.807], [2.831, 7.26, 6.752], [2.165, 0.509, 13.702], [2.074, 9.965, 11.178], [1.318, 0.357, 6.688], [1.547, 7.996, 7.478], [1.62, 3.28, 10.384], [2.918, 5.88, 13.067], [1.454, 4.692, 11.119], [7.268, 7.373, 6.393], [4.265, 6.544, 7.075], [6.804, 9.249, 14.552], [5.257, 3.793, 7.087], [1.049, 0.831, 8.225], [6.569, 6.47, 12.031], [5.643, 7.14, 6.433], [7.098, 10.354, 6.157], [6.141, 2.454, 11.734], [4.042, 8.379, 10.588], [0.276, 7.023, 7.761], [9.308, 1.432, 11.653], [5.264, 6.644, 12.931], [0.328, 2.962, 9.504], [8.124, 0.929, 5.495], [0.15, 5.324, 14.56], [2.783, 9.144, 17.481], [-0.302, 2.37, 22.701], [-0.301, 7.625, 22.699], [4.952, 3.523, 23.122], [7.64, 6.846, 15.821], [2.602, 10.015, 15.582], [8.453, 8.774, 23.124], [8.45, 10.21, 21.595], [-0.199, 3.284, 18.847], [-0.461, 1.101, 18.526], [1.444, 8.772, 23.125], [6.698, 7.626, 22.704], [6.698, 1.121, 21.114], [3.198, 1.12, 21.112], [1.449, 4.959, 21.602], [4.949, 8.774, 23.131], [8.449, 6.332, 23.072], [7.527, 7.305, 18.345], [1.89, 2.493, 18.65], [0.873, 0.583, 15.963], [3.263, 0.823, 18.721], [-0.431, 0.311, 14.541], [6.47, 3.486, 18.965], [1.925, 8.247, 14.88], [6.702, 3.847, 21.307], [3.199, 6.372, 21.117], [-0.298, 6.363, 21.119], [8.404, 3.53, 19.538], [-0.3, 3.838, 21.31], [3.198, 7.623, 22.703], [4.946, 1.083, 23.069], [1.448, 10.208, 21.594], [4.827, 10.081, 19.48], [-0.301, 9.087, 21.301], [1.452, 6.33, 23.073], [4.95, 4.963, 21.598], [5.022, 7.591, 18.416], [3.206, 4.075, 18.718], [6.794, 9.857, 17.307], [4.948, 10.211, 21.6], [8.453, 4.961, 21.601], [6.471, 8.907, 18.998], [9.73, 8.908, 17.334], [8.344, 9.921, 19.463], [9.167, 7.011, 17.166], [3.516, 0.977, 16.757], [1.447, 3.52, 23.13], [5.764, 0.825, 15.198], [3.199, 3.846, 21.313], [4.49, 6.348, 15.772], [1.308, 4.848, 19.537], [2.961, 7.708, 18.748], [0.927, 7.658, 19.162], [8.448, 1.08, 23.068], [3.2, 9.094, 21.314], [-0.302, 1.114, 21.116], [5.004, 4.848, 19.471], [-0.703, 5.611, 18.387], [6.698, 6.373, 21.12], [4.607, 2.403, 18.873], [8.291, 0.779, 17.66], [8.449, 3.522, 23.127], [4.947, 6.332, 23.072], [1.678, 10.249, 19.535], [6.699, 2.377, 22.697], [-0.101, 9.562, 19.041], [6.698, 9.094, 21.313], [1.448, 1.078, 23.066], [3.198, 2.373, 22.698], [6.066, 6.432, 16.986], [-0.798, 3.181, 17.003], [2.862, 5.999, 17.78], [8.12, 7.905, 14.187], [4.336, 5.248, 12.701], [7.048, 4.865, 12.012], [9.114, 5.655, 11.653], [8.433, 10.968, 15.737], [6.89, 2.145, 17.479], [4.205, 9.253, 14.525], [8.989, 3.231, 13.568], [9.278, 3.003, 11.976], [0.462, 7.962, 14.789], [7.39, 3.091, 14.028], [0.328, 6.199, 19.406], [9.197, 4.659, 14.376], [0.722, 2.698, 15.771], [3.809, 3.903, 16.795], [6.758, 4.616, 17.278], [4.952, 2.233, 16.401], [3.486, 5.37, 16.42], [8.013, 0.672, 12.3], [1.33, 4.444, 15.167], [3.755, 7.331, 14.205], [9.834, 8.83, 14.256], [6.968, 10.31, 15.734], [8.098, 3.624, 15.844]]}, "run_times": ["melt and quench of 2 cells with the learned potential PET-MAD, 64 runs (168 atoms): 2,767 to 6,503 s each on 4 vCPUs (AMD EPYC, Intel Xeon).", "r²SCAN relaxation, 128 runs (168 atoms): 121 to 727 s each on 16 vCPUs (AMD EPYC, Intel Xeon).", "HSE06 single point, 4 runs (168 atoms): 395 to 955 s each on 16 vCPUs (AMD EPYC, Intel Xeon)."]}